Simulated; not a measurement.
{"formula": "K2LiLuBi2", "space_group": "Ibam", "property": "orbital make-up of the electronic states", "method": {"name": "r²SCAN+rVV10, with Löwdin's projections of the states", "program": "our DFT code", "known_error": "In our tests on 61 crystals, our DFT code and VASP agreed within 0.05 eV on a centre and 1 point on a share nine times in ten, but another choice of orbitals often changes a share by 10 to 60% of itself, and typically moves a centre by 0.1 eV, or by 0.3 for an early metal's d and 0.7 for a metal's p."}, "notes": ["Our DFT code projects the states on free atoms' orbitals, made orthogonal by Löwdin's method, and our own script averages over energy, so counts and shares are approximate.", "A shell's centre is the mean energy of the middle 80% of its filled states, over all its element's atoms, and its marks are the means around their 10% and 90% points. Its count includes its share of the bonds, so a formally empty shell has one too.", "Energies are from the valence-band top, and states are counted down to −12 eV, or −17 for K 3p, Lu 5d, Bi 6s and Bi 6p. A shell may have gaps between its marks, so its centre is a mean and needn't be a level. Weight in a distant band can pull a mark far out, and the centre too.", "The shares of the highest filled and the lowest empty state are means over any states that are degenerate with them. Those within 0.3 eV can differ, since a flatter band nearby can outweigh that state.", "The rest of the states lies in shells that aren't named, such as most elements' outer s, or in no orbital, as between the atoms. Most metals' empty p shells aren't projected on, so their neighbours' counts and shares take in part of that weight.", "The d shell of Lu is wide enough to take in part of the neighbours' states, so its weight in the filled states can be too high.", "r²SCAN puts Lu's filled 4f levels too high, so their centre is too shallow.", "These states are calculated without spin–orbit coupling, which would split Bi 6p and Lu 4f.", "The remaining notes are on the crystal's structure and ground state.", "Without spin–orbit coupling, the gap in r²SCAN+rVV10 of a compound of Pb, Bi or Po can be far wider than the real one, as it is in PbTe and Bi₂Te₃.", "With spin–orbit coupling a gap in r²SCAN+rVV10 is usually too narrow, so it needn't be nearer the real one than the gap without."], "structure": {"cell": {"a": 7.133, "b": 16.26, "c": 7.211}, "sites": [["K", "8j", 0.2218, 0.1761, 0], ["Li", "4a", 0, 0, 0.25], ["Lu", "4b", 0.5, 0, 0.25], ["Bi", "8j", 0.2463, 0.3986, 0]], "relaxed_in": "r²SCAN+rVV10", "starting_structure": "a guess, made by putting other elements into another crystal's structure, and relaxing or resizing it with learned potentials"}, "values": {"filled_shells": {"K 3p": {"electrons_per_atom": 6.0, "centre_eV": -14.75, "lower_mark_eV": -14.8, "upper_mark_eV": -14.7}, "Lu 5d": {"electrons_per_atom": 1.9, "centre_eV": null, "lower_mark_eV": null, "upper_mark_eV": -0.7}, "Lu 4f": {"electrons_per_atom": 14.0, "centre_eV": -5.1, "lower_mark_eV": -5.1, "upper_mark_eV": -5.1}, "Bi 6s": {"electrons_per_atom": 1.7, "centre_eV": -9.9, "lower_mark_eV": -10.2, "upper_mark_eV": -9.2}, "Bi 6p": {"electrons_per_atom": 4.3, "centre_eV": -1.28, "lower_mark_eV": -2.5, "upper_mark_eV": -0.6}}, "shares_within_0.3_eV_of_the_valence_band_top_percent": {"Bi 6p": 90, "Lu 5d": 4, "the rest": 6}, "shares_within_0.3_eV_of_the_conduction_band_bottom_percent": {"Lu 5d": 69, "Bi 6p": 6, "Bi 6s": 3, "the rest": 23}, "shares_of_the_highest_filled_state_percent": {"Bi 6p": 95, "the rest": 5}, "shares_of_the_lowest_empty_state_percent": {"Lu 5d": 70, "Bi 6p": 6, "Bi 6s": 2, "the rest": 22}}, "ground_state": {"method": "r²SCAN+rVV10", "program": "our DFT code", "energy_above_hull_meV_per_atom": 9, "magnetic_order": "none"}, "notes_on_the_results": {"notes": ["Part of Lu 5d lies far down, among the s bands, which pull its lower mark down to −7.8 eV, and can pull its centre too, which comes out at −1.75 eV, so neither is given as a value.", "The highest energy at which K 3p holds most of the states is −14.66 eV, and the next band begins 4.30 eV above that.", "The remaining notes are on the crystal's structure and ground state.", "The crystal lies 9 meV per atom above another structure of this formula, one from our own calculations in space group P-4m2."]}, "run_times": {"this_property": ["Our DFT code, r²SCAN+rVV10 single point with density of states (12 atoms, 4×4×4 k-mesh, 9×9×9 k-mesh for the density of states): 37 s on 16 vCPUs (Intel Xeon)."]}}